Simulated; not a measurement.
{"formula": "BiFeO(AsO4)", "space_group": "P-1", "property": "magnetic ground state among collinear orders", "method": {"name": "r²SCAN+U (U = 2.5 eV on Fe)", "program": "dft", "known_error": "On oxides and halides with a U in our tests, it told rightly whether a magnet has a net moment or is an antiferromagnet in 158 of 184, missed measured ordered moments by 0.3 μB on average, and gave an order to 10 of 11 that really have none. Its competing phases and elements may have used one too. Put on one zero, their energies agreed within 0.13 meV per atom in nine of ten, but about one magnetic run in fifty ended in another state."}, "notes": ["The moments are spins alone, and a site's is that within a sphere whose radius is about 0.4 of its atom's shortest bond.", "The values with spin–orbit coupling rest on a further run, with no atom moved and the spins started along c. All the others leave it out.", "In our tests on oxides, the gap in r²SCAN with a U missed measured ones by 0.5 eV on average, and was about as often too wide as too narrow.", "With spin–orbit coupling a gap in r²SCAN+U is usually too narrow, so it needn't be nearer the real one than the gap without."], "caution": "Some of these results are doubtful; see the notes after them.", "structure": {"cell": {"a": 5.256, "b": 6.878, "c": 6.938, "alpha": 109.02, "beta": 96.73, "gamma": 109.12}, "sites": [["Bi", "2i", 0.0846, 0.0211, 0.2571], ["Fe", "2i", 0.3282, 0.7241, 0.8684], ["As", "2i", 0.3521, 0.6171, 0.3183], ["O", "2i", 0.089, 0.3732, 0.278], ["O", "2i", 0.2297, 0.7276, 0.1597], ["O", "2i", 0.2703, 0.0538, 0.0091], ["O", "2i", 0.3573, 0.4102, 0.7393], ["O", "2i", 0.429, 0.7906, 0.5756]], "relaxed_in": "r²SCAN+U (U = 2.5 eV on Fe)", "starting_structure": "a calculated one from the Open Quantum Materials Database"}, "values": {"magnetic_order": "antiferromagnetic", "kind_of_order_is_decided_in_this_method": true, "net_moment_μB_per_formula_unit": 0.0, "site_moments_μB": {"Fe": [3.43, -3.43]}, "with_spin_orbit": {"sizes_of_spin_moments_μB": {"Fe": 3.43}}, "without_it_on_the_same_k_points": {"sizes_of_spin_moments_μB": {"Fe": 3.43}}, "list_of_orders": [{"order": "spins opposed in none of the Fe–Fe pairs at 3.35 Å, none at 4.76 Å, all at 4.79 Å and none at 5.11 Å", "energy_meV_per_magnetic_atom": -3.5}, {"order": "the ground state's order (spins opposed in all of the Fe–Fe pairs at 3.35 Å, none at 4.76 Å, none at 4.79 Å and all at 5.11 Å)", "energy_meV_per_magnetic_atom": -3.4}, {"order": "spins opposed in none of the Fe–Fe pairs at 3.35 Å, all at 4.76 Å, none at 4.79 Å and none at 5.11 Å", "energy_meV_per_magnetic_atom": -2.8}, {"order": "spins opposed in all of the Fe–Fe pairs at 3.35 Å, all at 4.76 Å, all at 4.79 Å and all at 5.11 Å", "energy_meV_per_magnetic_atom": -2.5}, {"order": "parallel spins", "energy_meV_per_magnetic_atom": 0}]}, "ground_state": {"method": "r²SCAN+U", "program": "dft", "energy_above_hull_meV_per_atom": 12}, "notes_on_the_results": {"notes": ["By their coarse meshes of k-points, the list's energies can be several meV off.", "Spins are opposed in all of the Fe–Fe pairs at 3.35 Å and in none at 4.76 Å. The spins form (0 1 −1) layers 1.6 to 4.0 Å apart, two up and two down.", "This is the lowest state found from 17 collinear starts. The list's distances and energies, per Fe, are from rougher runs with fewer k-points, on the structure relaxed from parallel spins. With the full k-points, and relaxed only where that promised a gain, this state lies 3.4 meV per Fe below parallel spins. Relaxing this order promised next to no gain, so its structure is the one to which the parallel start relaxed. The list leaves out further states, from −2.4 up.", "The electrons with a U may settle in several states, and this is the lowest that a search found in this cell.", "The ground state's band edges weren't searched for again with spin–orbit coupling, so its gap with that may be too wide."]}}